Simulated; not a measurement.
{"material": "amorphous SiO₂/largely crystalline HfO₂ with an oxide layer of Li, at 3.6×10¹⁴ cations/cm²", "family": "thinner and thicker dipole layers between amorphous silica and largely crystalline hafnia", "design": {"dopant": "Li", "codopant": null, "share": 50, "cations": 4}, "added_cations_1e14_per_cm2": {"Li": 3.63}, "method": "Learned potentials made this structure. NEP89 quenched the two films, and PET-MAD relaxed them, and then, with every mass set to 25 u, melted the middle of the stack at 5000 K, held it at 3200 K for 4.5 ps, cooled it to 1400 K in 9 ps and then to 100 K, and relaxed it. r²SCAN at 500 eV (PAW, Γ point, dipole correction) then relaxed it for up to 12 steps, towards 0.12 eV/Å. Atoms tagged 0 stayed where the potentials put them, and those tagged 2 moved as one body. The undoped stacks' and crystalline oxides' values were calculated beforehand in the DFT code, with the same PAW files. A threshold shift is the vacuum step of a blank, which is the same stack with a layer of HfO₂, less this stack's. The blank's layer has as many cations as this one. What HSE06 adds to the blank is taken from a blank with eight. No cell was tested for whether bonds still join the silica to the hafnia.", "check_against_measurements": "At this dose the method failed its check. With La, Al and Y, mean shifts from the blank were 0.165 V off, where predicting no shift gives 0.166, though the three came out in the measured order. From the stack with no layer, which wasn't the check's zero, they were 0.05 V off. The measured values were interpolated or scaled from other doses, and the other elements and quantities are unchecked at this one. No measured shift was compared for Li.", "limits": "There is no silicon channel, gate metal or fixed charge, and the layer was put at the interface by hand. The potentials have no explicit long-range electrostatics. PET-MAD's energies favour large dipoles more than r²SCAN's do, so it probably exaggerates differences between layers. The slab's free faces can set its gap. The melt's height is fixed by an assumed volume for each oxide, which the added thickness mostly repeats.", "note": "This is one small glass. Its step scatters from glass to glass by 0.6 to 1.2 V, depending on the layer, so only the mean of many is a prediction. A state's shares are as the DFT code divides it among the atoms, and another division would give other shares.", "zero_of_the_shifts": "The blank only adds HfO₂ to HfO₂, which should shift nothing, yet its vacuum step lies 0.21 ± 0.05 V from that of the stack with no layer, for an unknown cause. So the zero of these shifts is unsure by about that much, and those from the blank were mostly more negative than the measured ones.", "threshold_shift_of_all_cells_V": {"mean": -0.721, "standard_error": 0.085, "cells": 127, "mean_from_the_stack_with_no_layer": -0.509}, "r2SCAN": {"vacuum_step_hafnia_less_silica_eV": -0.994, "slab_gap_eV": 3.517, "highest_filled_state_shares": {"Si": 0.0, "O": 0.95, "Hf": 0.05, "Li": 0.0}, "lowest_empty_state_shares": {"Si": 0.0, "O": 0.4, "Hf": 0.59, "Li": 0.0}, "threshold_shift_V": -0.551, "largest_force_left_eV_per_angstrom": 0.095, "dopants": {"Li": {"effective_coordination_number": 2.79, "oxygen_bond_angstrom": 1.908, "share_of_its_oxygens_on_Si": 0.92, "share_of_its_oxygens_on_Hf": 0.25}}, "Si_O_Si_bridges": 42, "oxygens_on_one_Si": 12, "O_O_bonds": 0}, "structure_from_the_learned_potentials": {"cell_angstrom": [10.5, 10.5, 27.0], "elements": "Si O Si Si Si O O O O Si O O Si O O O O O Si O O Si O O Si Si O Si O Si O O O O Si O O Si O Si O O O Si Si O Si Si Si O Si O O O Si O O O O O O O O Si O O O O O Si O O O Hf Hf Hf Hf Hf Hf O Hf O Hf O O O O O Hf Hf O O O O Hf O O O Hf O O O O O Hf O O O O Hf Hf Hf Hf O O O O O O O O Hf O Hf O O O Hf O O O O Hf O O O O Hf O Hf O O Hf O Li Li Li O Li O", "tags": "111101100011101111100011001001100010010001111001001111000110010000110111121221211111212122211222211112121211212212112211112112211122112222221222111111", "positions_angstrom": [[9.515, 5.918, 13.564], [5.218, 8.96, 17.807], [7.278, 0.605, 13.502], [2.61, 7.806, 9.542], [8.864, 7.868, 6.522], [10.339, 2.246, 12.263], [2.335, 3.215, 12.968], [5.533, 2.681, 6.859], [7.373, 4.471, 6.219], [2.384, 2.802, 9.075], [0.888, 9.218, 11.897], [8.989, 3.575, 10.514], [5.76, 6.581, 11.214], [10.433, 10.126, 8.75], [3.147, 9.363, 9.566], [8.967, 1.065, 10.083], [8.622, 8.667, 10.44], [3.372, 1.64, 9.725], [8.004, 7.486, 9.6], [9.747, 3.645, 5.57], [7.304, 3.575, 8.663], [9.928, 2.061, 5.95], [4.899, 7.815, 11.869], [8.224, 6.753, 14.159], [4.35, 5.27, 8.979], [6.373, 3.944, 7.37], [2.006, 7.18, 10.901], [0.784, 9.171, 7.738], [3.167, 4.187, 8.86], [3.404, 3.993, 14.045], [2.712, 5.422, 14.183], [6.188, 0.344, 5.84], [8.029, 0.079, 7.686], [1.421, 7.861, 8.424], [1.461, 2.395, 11.888], [2.064, 2.247, 7.611], [4.922, 0.519, 8.193], [1.978, 10.11, 12.86], [10.311, 8.581, 6.601], [8.949, 4.845, 6.352], [3.718, 6.763, 9.059], [10.329, 6.62, 12.309], [8.856, 4.458, 13.454], [8.57, 4.491, 9.257], [4.098, 0.2, 9.559], [1.906, 10.106, 7.055], [2.13, 1.106, 6.478], [8.998, 2.191, 11.324], [5.07, 1.144, 6.693], [5.334, 5.141, 7.711], [4.999, 9.42, 12.156], [3.619, 9.813, 12.888], [5.157, 10.336, 10.748], [8.444, 5.946, 9.905], [7.746, 10.481, 6.08], [3.649, 1.097, 5.895], [9.071, 6.394, 5.847], [5.032, 5.229, 10.457], [6.594, 5.719, 12.251], [9.815, 1.931, 7.579], [0.899, 1.515, 5.48], [4.915, 3.959, 13.46], [9.45, 4.824, 7.909], [9.256, 0.728, 8.518], [8.181, 7.773, 8.007], [7.981, 8.925, 5.64], [1.911, 7.847, 13.569], [7.755, 1.654, 12.222], [8.751, 1.072, 5.363], [1.123, 7.603, 12.208], [6.416, 7.387, 9.955], [1.358, 2.992, 10.326], [1.796, 8.089, 18.195], [6.992, 9.226, 21.208], [6.644, 5.177, 14.273], [8.742, 6.642, 20.109], [5.24, 1.391, 20.106], [3.337, 4.204, 17.633], [5.24, 6.64, 20.11], [8.64, 0.311, 14.314], [7.047, 4.149, 17.525], [1.779, 3.068, 18.099], [8.895, 6.955, 16.149], [10.405, 8.426, 15.998], [1.739, 0.021, 21.577], [8.595, 2.9, 18.102], [10.495, 5.234, 19.63], [7.174, 8.396, 16.096], [10.492, 9.229, 21.209], [1.74, 6.641, 20.113], [10.488, 10.483, 19.625], [1.268, 0.051, 14.22], [2.126, 5.534, 16.911], [3.489, 10.478, 19.622], [10.491, 3.977, 21.211], [6.992, 2.504, 19.819], [1.739, 2.827, 21.634], [3.454, 8.055, 16.036], [5.44, 7.294, 16.468], [6.517, 9.799, 12.724], [5.058, 6.038, 17.964], [8.742, 8.078, 21.636], [6.72, 3.545, 15.628], [5.24, 0.019, 21.579], [7.178, 9.743, 17.556], [10.492, 7.759, 19.819], [10.344, 2.319, 15.854], [3.861, 0.619, 16.469], [8.739, 0.02, 21.583], [3.232, 9.524, 17.409], [8.742, 1.391, 20.108], [3.491, 9.227, 21.207], [10.335, 0.314, 15.603], [1.741, 8.081, 21.637], [1.277, 10.435, 17.134], [0.02, 6.086, 14.856], [6.993, 10.477, 19.623], [3.49, 7.753, 19.821], [6.036, 1.249, 14.249], [9.101, 10.414, 17.301], [6.516, 0.954, 17.08], [5.234, 1.935, 15.932], [10.49, 2.511, 19.816], [10.368, 3.512, 17.468], [8.828, 7.72, 18.087], [6.992, 7.754, 19.82], [8.738, 5.269, 21.58], [1.937, 6.795, 15.327], [7.1, 5.868, 16.398], [5.215, 3.227, 17.77], [5.241, 2.827, 21.633], [3.487, 5.226, 19.627], [0.044, 8.958, 17.964], [9.412, 5.165, 17.032], [6.988, 5.228, 19.625], [3.49, 2.504, 19.819], [5.239, 5.268, 21.583], [3.49, 3.975, 21.21], [8.742, 2.828, 21.636], [1.738, 1.393, 20.105], [3.578, 3.373, 15.59], [5.241, 8.078, 21.634], [6.991, 3.975, 21.208], [1.741, 5.27, 21.59], [5.612, 3.977, 11.787], [10.094, 9.654, 10.662], [9.674, 2.995, 14.177], [5.252, 6.424, 14.713], [7.297, 9.929, 10.846], [2.005, 0.898, 11.832]]}, "structure_after_r2SCAN": {"cell_angstrom": [10.5, 10.5, 27.0], "elements": "Si O Si Si Si O O O O Si O O Si O O O O O Si O O Si O O Si Si O Si O Si O O O O Si O O Si O Si O O O Si Si O Si Si Si O Si O O O Si O O O O O O O O Si O O O O O Si O O O Hf Hf Hf Hf Hf Hf O Hf O Hf O O O O O Hf Hf O O O O Hf O O O Hf O O O O O Hf O O O O Hf Hf Hf Hf O O O O O O O O Hf O Hf O O O Hf O O O O Hf O O O O Hf O Hf O O Hf O Li Li Li O Li O", "tags": "111101100011101111100011001001100010010001111001001111000110010000110111121221211111212122211222211112121211212212112211112112211122112222221222111111", "positions_angstrom": [[9.428, 6.023, 13.465], [5.135, 9.298, 17.59], [7.17, 0.792, 13.403], [2.616, 7.816, 9.541], [8.864, 7.868, 6.522], [10.292, 2.254, 12.244], [2.179, 3.434, 12.951], [5.533, 2.681, 6.859], [7.373, 4.471, 6.219], [2.384, 2.802, 9.075], [0.889, 9.32, 11.749], [9.046, 3.604, 10.458], [5.71, 6.62, 11.144], [10.433, 10.126, 8.75], [3.155, 9.369, 9.55], [8.96, 1.076, 10.07], [8.501, 8.704, 10.441], [3.366, 1.642, 9.724], [7.947, 7.502, 9.586], [9.747, 3.645, 5.57], [7.304, 3.575, 8.663], [9.928, 2.061, 5.95], [4.905, 7.879, 11.802], [8.136, 6.9, 14.018], [4.35, 5.27, 8.979], [6.373, 3.944, 7.37], [2.041, 7.224, 10.932], [0.784, 9.171, 7.738], [3.167, 4.187, 8.86], [3.205, 4.287, 13.999], [2.526, 5.71, 14.203], [6.188, 0.344, 5.84], [8.029, 0.079, 7.686], [1.421, 7.861, 8.424], [1.422, 2.457, 11.9], [2.064, 2.247, 7.611], [4.922, 0.519, 8.193], [1.943, 10.115, 12.855], [10.311, 8.581, 6.601], [8.949, 4.845, 6.352], [3.718, 6.763, 9.059], [10.299, 6.748, 12.262], [8.775, 4.582, 13.283], [8.561, 4.52, 9.245], [4.092, 0.21, 9.551], [1.906, 10.106, 7.055], [2.13, 1.106, 6.478], [8.979, 2.236, 11.278], [5.07, 1.144, 6.693], [5.334, 5.141, 7.711], [4.979, 9.473, 12.151], [3.599, 9.839, 12.88], [5.158, 10.371, 10.737], [8.42, 5.97, 9.895], [7.746, 10.481, 6.08], [3.649, 1.097, 5.895], [9.071, 6.394, 5.847], [4.995, 5.227, 10.462], [6.576, 5.775, 12.163], [9.815, 1.931, 7.579], [0.899, 1.515, 5.48], [4.733, 4.188, 13.439], [9.45, 4.824, 7.909], [9.256, 0.728, 8.518], [8.181, 7.773, 8.007], [7.981, 8.925, 5.64], [1.764, 8.122, 13.569], [7.652, 1.763, 12.085], [8.751, 1.072, 5.363], [1.089, 7.721, 12.166], [6.349, 7.357, 9.842], [1.345, 2.992, 10.313], [1.7, 8.189, 17.89], [6.916, 9.648, 20.993], [6.509, 5.396, 14.174], [8.666, 7.064, 19.894], [5.163, 1.812, 19.892], [3.226, 4.408, 17.544], [5.164, 7.061, 19.896], [8.541, 0.616, 14.231], [7.108, 4.292, 17.346], [1.733, 3.128, 17.933], [8.73, 7.105, 16.023], [10.415, 8.406, 15.863], [1.662, 0.442, 21.363], [8.634, 2.942, 17.895], [10.419, 5.655, 19.415], [7.113, 8.626, 15.961], [10.415, 9.65, 20.994], [1.664, 7.062, 19.899], [10.411, 10.904, 19.41], [1.15, 0.16, 14.141], [1.767, 5.575, 16.867], [3.412, 10.899, 19.408], [10.415, 4.398, 20.996], [6.916, 2.925, 19.604], [1.662, 3.248, 21.42], [3.34, 8.31, 15.868], [5.329, 7.588, 16.258], [6.478, 9.893, 12.746], [4.874, 6.488, 17.8], [8.666, 8.499, 21.421], [6.736, 3.713, 15.465], [5.164, 0.44, 21.365], [7.053, 10.057, 17.37], [10.416, 8.18, 19.604], [10.347, 2.628, 15.697], [3.78, 0.874, 16.243], [8.662, 0.441, 21.369], [3.159, 9.807, 17.212], [8.666, 1.812, 19.894], [3.415, 9.648, 20.992], [10.264, 0.658, 15.46], [1.664, 8.502, 21.422], [1.191, 10.635, 16.942], [-0.141, 6.137, 14.812], [6.916, 10.898, 19.408], [3.414, 8.174, 19.607], [5.896, 1.496, 14.039], [9.033, 10.539, 17.02], [6.43, 1.258, 16.835], [5.112, 2.237, 15.714], [10.414, 2.932, 19.601], [10.369, 3.783, 17.336], [8.766, 7.904, 17.91], [6.915, 8.175, 19.605], [8.661, 5.69, 21.366], [1.69, 7.075, 15.43], [6.9, 6.066, 16.251], [5.145, 3.525, 17.579], [5.164, 3.248, 21.418], [3.411, 5.647, 19.412], [-0.033, 9.175, 17.742], [9.078, 5.275, 16.975], [6.912, 5.649, 19.41], [3.414, 2.925, 19.605], [5.162, 5.69, 21.368], [3.413, 4.397, 20.996], [8.666, 3.249, 21.422], [1.662, 1.814, 19.89], [3.424, 3.647, 15.535], [5.165, 8.499, 21.419], [6.915, 4.396, 20.994], [1.664, 5.691, 21.375], [5.537, 4.002, 11.811], [9.984, 9.694, 10.651], [9.471, 3.152, 14.084], [5.16, 6.709, 14.499], [7.233, 10.032, 10.804], [2.056, 1.002, 11.924]]}, "run_times": ["melt and quench of 2 cells with the learned potential PET-MAD, 64 runs (150 atoms): 2,123 to 4,184 s each on 4 vCPUs (AMD EPYC, Intel Xeon).", "r²SCAN relaxation, 127 runs (150 atoms): 63 to 584 s each on 16 vCPUs (AMD EPYC, Intel Xeon).", "HSE06 single point, 4 runs (150 atoms): 293 to 664 s each on 16 vCPUs (AMD EPYC)."]}